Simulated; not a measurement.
{"formula": "Cs2CaCdCl6", "space_group": "Fm-3m", "property": "refractive index and optical absorption", "method": {"name": "r²SCAN+rVV10 by independent particles, moved to HSE06's gap, without excitons, local fields, phonons or spin–orbit coupling", "program": "dft", "known_error": "In our tests on 54 crystals with direct gaps over 1.2 eV, it missed the refractive index measured below the gap by 3% on average, while Abbe numbers were about a quarter too high, and absorption near the edge was often only half the measured."}, "notes": ["The onsets rest on HSE06's gap, which is too narrow in such halides, and leave out excitons, which lower a real edge and so take back part of that error. In our tests on five, that gap lay from 1.5 eV under the measured edge of absorption to 0.3 above it.", "The remaining notes are on the crystal's structure and ground state.", "The gap of a halide in r²SCAN+rVV10 is typically 25 to 35% too narrow, by our tests."], "structure": {"cell": {"a": 10.582}, "sites": [["Cs", "8c", 0.25, 0.25, 0.25], ["Ca", "4a", 0, 0, 0], ["Cd", "4b", 0.5, 0.5, 0.5], ["Cl", "24e", 0.2537, 0, 0]], "relaxed_in": "r²SCAN+rVV10", "starting_structure": "a calculated one from the Alexandria database"}, "values": {"refractive_index_at_long_wavelengths": 1.71, "electronic_permittivity": 2.93, "refractive_index_at_589_nm": 1.74, "abbe_number": 44, "onset_of_direct_absorption_at_1_per_μm_eV": 5.9, "onset_above_band_gap_eV": 0.28, "onset_of_direct_absorption_at_10_per_μm_eV": 6.41, "direct_absorption_at_589_nm_per_μm": 0, "efficiency_of_an_ideal_solar_cell_0.5_μm_thick_by_direct_absorption_percent": 0.0}, "ground_state": {"method": "r²SCAN+rVV10", "program": "dft", "energy_above_hull_meV_per_atom": 0, "magnetic_order": "none"}, "notes_on_the_results": {"notes": ["Every transition is moved up by 0.78 eV, which makes the least direct gap 5.62 eV, as in HSE06. That is also its band gap.", "The transition across r²SCAN+rVV10's least direct gap, at Γ, is forbidden or nearly so: its Kane energy 2|p|²/m is under 0.01 eV. The first transition at that point whose mean Kane energy is 1 eV or more lies 0.28 eV higher.", "Up to 13 eV, the mean ε₂, smoothed by 0.1 eV, has peaks of 1.2 at 6.6 eV, 6.0 at 8.2 eV and 4.3 at 9.2 eV."]}, "run_times": {"this_property": ["HSE06 single point with band energies (10 atoms, 16 k-points, bands at 2 k-points): 14 s on 16 vCPUs (Intel Xeon).", "r²SCAN+rVV10 single point with independent-particle optics (10 atoms, 4×4×4 k-mesh, 103 bands, k·p interpolation between the k-points): 37 s on 4 vCPUs (Intel Xeon).", "r²SCAN+rVV10 single point with independent-particle optics (10 atoms, 4×4×4 k-mesh, 1 k-point for the optics, 34 empty bands): 18 s on 4 vCPUs (Intel Xeon).", "Together these used 7.4 vCPU-minutes."]}}